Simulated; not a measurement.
{"formula": "Na2ZnGe2Se6", "space_group": "I4/mcm", "property": "lattice thermal conductivity", "of": {"temperature_K": 600}, "method": {"name": "the phonons' Boltzmann equation with three-phonon, four-phonon and isotope scattering, and wave-like tunnelling between branches, on forces from r²SCAN+rVV10", "program": "The DFT code, phono3py 4.13 and FourPhonon 1.3, with our own scripts for the force constants", "known_error": "In our tests near 300 K, some in PBEsol, crystals that were too anharmonic for this method or had imaginary modes came out at 0.3 to 4 times the measured value."}, "notes": ["An element's sites are numbered in the order in which the structure lists them.", "Wavevectors q are in the reciprocal axes of the conventional cell.", "The remaining notes are on the crystal's structure and ground state.", "The gap in r²SCAN+rVV10 is typically 20 to 30% too narrow, by our tests."], "caution": "Some of these results are doubtful; see the notes after them.", "values": {"conductivity_W_per_m_K": null}, "structure": {"cell": {"a": 7.745, "c": 18.72}, "sites": [["Na", "8f", 0, 0, 0.1163], ["Zn", "4b", 0, 0.5, 0.25], ["Ge", "8g", 0, 0.5, 0.0857], ["Se", "8h", 0.164, 0.664, 0], ["Se", "16l", 0.1691, 0.6691, 0.3379]], "relaxed_in": "r²SCAN+rVV10", "starting_structure": "a measured one from the Crystallography Open Database"}, "ground_state": {"method": "r²SCAN+rVV10", "program": "dft", "energy_above_hull_meV_per_atom": 8, "magnetic_order": "none"}, "notes_on_the_results": {"notes": ["The conductivity isn't settled, since at 600 K the calculated widths of its phonons are on average 14.5% of their frequencies, and we trust this perturbation theory only up to 8%. Without four-phonon scattering, whose calculated rates are unsure once they are so high, the mean width would be 7.6%. The fitted force constants give no imaginary phonon.", "The solution itself came to 0.54 W/(m K), as a mean over directions. That and the figures below may be far off, and count as no values. In our tests, crystals that were too anharmonic mostly came out at 0.4 to 0.9 times their measured conductivities, but CuI at 4 times. The force constants were fitted to the forces in 62 randomly displaced supercells, with Born charges found by perturbation theory with r²SCAN.", "By direction, the solution came to 0.40 W/(m K) in the plane of a and b, and 0.83 along c.", "The heat capacity is 1.60 MJ/(m³ K). In displacements as large as classical thermal motion's, the cubic forces are 27% of the harmonic ones. The strongest bonds set that figure, which says little of a loosely held atom. Over all the modes, most of which carry little heat, the phonons' widths are on average 14.5% of their frequencies, and would be 7.6% without four-phonon scattering. Four-phonon collisions make 37% of the scattering of those that carry the heat.", "Half of the heat is carried by phonons below 32 cm⁻¹, and nine tenths below 112, in a spectrum that reaches 318 and whose widest gap runs from 238 to 278. Half is carried by free paths of over 4.8 nm, in modes that hold 1.0% of the heat capacity. Half is carried by phonons that are faster than 1.7 km/s, and half by those that live longer than 2.2 ps. These medians follow whichever modes still carry the heat, so more scattering can raise them. Those figures are of the mean over directions. In the worst one, half of the heat is carried by modes that hold 0.24% of the heat capacity, and the carriers' velocities have a median component that way of 1.4 km/s, and their lifetimes a median of 4.4 ps. In the best, those are 0.84%, 1.9 km/s and 1.6 ps.", "By frequency, in steps of 20 cm⁻¹ from zero, the shares of the heat are 28, 29, 15, 3, 11, 7 and 2%, with 5% above 140. By branch, counted from the lowest at each wavevector, the first 6 carry 20, 21, 14, 2, 3 and 5%, and the other 60 together 36%.", "These are the 8 modes with the largest shares of the heat on this mesh of 294 wavevectors, each with its number of equivalent wavevectors, its frequency, speed and lifetime, and their joint share: branch 1 at q = (1/7, 0, 0), ×4, 9 cm⁻¹, 1.5 km/s, 46 ps, 5.7%; branch 2 at q = (1/7, 0, 1/3), ×8, 17 cm⁻¹, 2.0 km/s, 9.7 ps, 4.0%; branch 3 at q = (1/7, 0, 0), ×4, 16 cm⁻¹, 2.5 km/s, 8.3 ps, 3.1%; branch 1 at q = (1/7, 0, 1/3), ×8, 15 cm⁻¹, 1.8 km/s, 9.4 ps, 2.8%; branch 1 at q = (0, 0, 1/3), ×2, 9 cm⁻¹, 1.5 km/s, 42 ps, 2.6%; branch 2 at q = (0, 0, 1/3), ×2, 9 cm⁻¹, 1.5 km/s, 42 ps, 2.6%; branch 3 at q = (1/7, 0, 1/3), ×8, 27 cm⁻¹, 3.7 km/s, 1.8 ps, 2.4%; branch 6 at q = (1/7, 0, 2/3), ×8, 50 cm⁻¹, 3.4 km/s, 2.5 ps, 2.2%. The modes nearest Γ also stand for the longer waves that the mesh misses, so their shares, and those of the lowest frequencies, depend on the mesh. The four-phonon rates are sampled at random, so the lifetime and share of a mode that is scattered mostly that way can be far off.", "It would be 55% higher without four-phonon scattering, the same with one isotope of each element, and the same by relaxation times, which treat every collision as resisting the flow. Tunnelling between modes gives 40% of it, or 0.22 W/(m K), which is left out of the shares of the heat above. Our own correction for the longest sound waves, which phono3py's mesh samples poorly, gives 8% of the conductivity. In grains of 100 nm, whose walls scatter every phonon, it is 0.51 W/(m K), or 94% as much. That includes 0.22 W/(m K) of tunnelling, which was calculated again with the walls' scattering added to the modes' widths. Of the heat in those grains, tunnelling aside, half is carried below 36 cm⁻¹ and nine tenths below 118, and the lowest three branches carry 50%. With tunnelling, the conductivity within such a grain is 0.37 W/(m K) along a, 0.37 along b and 0.78 along c. Tunnelling isn't calculated again for the mean values without four-phonon scattering and with one isotope of each element, but is held at 0.22 W/(m K).", "By the fitted force constants, the lowest optical mode at Γ is 36 cm⁻¹, with 68% of its kinetic energy on Se (54% on Se2 and 13% on Se1), 14% on Na and 12% on Ge; and the lowest mode of the waves that double the cell, at the zone-boundary point q = (0, 0, 1), is 20 cm⁻¹, moving the atoms mostly along c, with 84% of its kinetic energy on Na and 16% on Se (16% on Se2). Under 40 cm⁻¹ the fit can be off by tens of cm⁻¹, and can hide a weak instability. A mode can be low because its atoms are heavy, so these shares needn't show which atom is held most loosely.", "At 600 K its phonons are strongly damped. Heat then also shifts their frequencies, which is left out, and can change the value by a third or more.", "In its harmonic spectrum, by frozen waves, a mode at Γ or on the zone's boundary is too soft, beside the calculation's noise, to be sure of its frequency or that it's real."]}, "run_times": {"this_property": ["Drawing of randomly displaced supercells: 1 s on 4 vCPUs (AMD EPYC).", "r²SCAN+rVV10 single point, 66 runs: from 11 s (66 atoms, 4 k-points) to 77 s (110 atoms, 12 k-points) on 16 vCPUs (AMD EPYC), summing to 44 min.", "r²SCAN DFPT permittivity and Born charges with their ground state (22 atoms, 32 k-points, further k-points of its own for the field's response): 46 s on 16 vCPUs (AMD EPYC).", "phono3py and FourPhonon, phonon Boltzmann transport with three-phonon scattering and randomly sampled four-phonon processes, after a fit of force constants to given forces (22 atoms, 294 three-phonon q-points): 2.7 min on 16 vCPUs (Intel Xeon).", "Together these used 13 vCPU-hours."]}}